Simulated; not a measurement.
{"step": "Al(iPr-amd)(CH3)* → Al(CH3)* + iPr-amd*", "abbreviations": {"iPr-amd": "N,N'-diisopropylacetamidinate, C8H17N2"}, "face": "η₂-CuAl(001)", "about": "Part of a network of reactions for the thermal atomic layer deposition of CuAl on itself. The slab was cut from the crystal at rev-vdW-DF2's lattice (a = 12.064, b = 4.085, c = 6.914 Å), and is 11.3 Å thick, with its lowest 70% of atoms held and Al and Cu outermost. That cell is monoclinic, with β = 124.9°. In rev-vdW-DF2 it had the lowest surface energy of 43 endings of 6 low-index faces that aren't polar, each in its smallest cell, at chemical potentials midway between those of the film's equilibria with its two neighbouring solids. In rev-vdW-DF2's tests of this slab with Cl, CO and an adatom, a finer k-mesh than the energies' moved an energy of adsorption by up to 0.02 eV (1.6%), a wider cell (where the site was the same) by 0.01 eV (1.1%), and more held layers by 0.05 eV (3.6%), where the percentages are of those energies' mean size. The film is taken to be this form of the crystal, though it may grow in another, or be amorphous.", "method": "Plane-wave PAW DFT in our DFT code. rev-vdW-DF2 made the structures and vibrations, from starts that learned potentials proposed, and r²SCAN+rVV10, optB88-vdW and RPBE are single points on those structures. optB88-vdW is close kin to rev-vdW-DF2, so their agreement shows little, and RPBE has no dispersion, so it binds large fragments too weakly. A star marks what is adsorbed. Each fragment is alone in its cell on a clean face, where a film that grows is crowded and rough. Energies are electronic, with no zero-point energy unless they say so. The slab is Al72Cu66, with its lowest 96 atoms held, in a cell of 1.48 nm² by 30 Å, with a dipole correction. Its k-mesh is 2×2 shifted for structures and 3×3 shifted for energies, which are extrapolated from a Gaussian smearing of 0.2 eV. Each energy had a search for lower electronic states. rev-vdW-DF2's also tested for a magnet, and the other methods have spin only where it found one. Wavenumbers are with the slab held still, so by the reduced mass the stretch of a bond to one of its atoms is too low, by up to about half where that atom is much the lighter. Reactants and products are each at their lowest found, and apart, from runs that aren't among those timed here. Atoms count as bonded within 1.22 times the sum of their covalent radii plus 0.1 Å, and hollows of different stacking aren't told apart.", "search": "The learned potential PET-MAD began 32 scans, and refined the lowest, which it also tried at 24 other places. Another learned potential climbed from 32 copies of the lowest tops. A second search began from a low pose of Al(iPr-amd)(CH3)* that DFT had relaxed. DFT tried 4 of the lowest paths, and a lower one may exist. Moves between sites and conformers are taken to be faster than the step. One calculator jumped between all these structures, which is the likely cause of any warning on its trajectory's energy.", "known_errors": ["Against 15 barriers of small molecules on Ru, Rh, Ir and NiAl, derived from measurements (three are those of functionals that match molecular beams, one of them RPBE), the mean absolute error was 0.41 eV (46% of the mean size) in rev-vdW-DF2, 0.50 (55%) in r²SCAN+rVV10, 0.35 (39%) in optB88-vdW and 0.16 (18%) in RPBE. On average rev-vdW-DF2 put the 7 from the gas 0.56 eV (77%) too low, the 5 splittings on the surface 0.29 eV (31%) too low and the 3 recombinations 0.28 eV (22%) too high. In rev-vdW-DF2, 29 differences between them of over 0.2 eV (0.87 on average) were 58% off, and 86% had the right sign. So rev-vdW-DF2 missed our pass mark (0.2 eV and 25%, with differences under 50% off and 85% right in sign). RPBE met it. Trends between faces are barely tested. No measured case had a halogen, a precursor or a large ligand, or was on Mo or a silicide.", "In all 26 whole reactions that were checked against tabulated enthalpies (of metal halides, carbonyls and RuO₄), all four methods put the way from the gaseous precursor to the film too far uphill, by a mean 1.6 to 1.9 eV a molecule (47% to 57% of the mean size). Their spread doesn't show this error, and how it's shared among the steps is unknown.", "A random 162 steps were searched again on PET-MAD alone, about three times as hard and from another seed. In rev-vdW-DF2 its top was over 0.1 eV lower (about 14% of a typical barrier) in 24, and that much higher in 11. Only 10 of the lower ones were converged saddles that lead to the products, and those were at most 0.5 eV lower.", "As a test of the program alone, VASP made r²SCAN+rVV10 single points on the same structures for 1099 steps of smaller fragments without spin. Its barriers differed from our DFT code's by a mean 0.004 eV (0.6% of their mean size), and by at most 0.03."], "outcome": "The top is a saddle that was converged on DFT's forces, with a negative curvature along its mode. DFT relaxations from its two sides gave the structures before and after it. Those could stop at 0.05 eV/Å, so either may be a shelf and no true minimum.", "top_above_the_reactants_eV": {"r²SCAN+rVV10": 1.54, "optB88-vdW": 1.4, "RPBE": 1.07}, "reaction_energy_eV": {"rev-vdW-DF2": 0.35, "r²SCAN+rVV10": 0.54, "optB88-vdW": 0.36, "RPBE": -0.32, "range": "0.86 eV, 219% of their mean size (0.19 eV without RPBE)", "signs": "differ, but only by RPBE's"}, "rates": {"about": "By transition-state theory, at kT/h over the highest in free energy of the top and the two sides, with no tunnelling, diffusion or count of equivalent paths. Where two fragments meet, a constant is per site, and is to be multiplied by both coverages. The adsorbate's atoms vibrate harmonically on a rigid slab, with imaginary modes and those under 50 cm⁻¹ raised to that, which understates the entropy of what is loosely bound.", "°C": [200, 300, 400], "forward": {"rev-vdW-DF2_zero_point_change_to_the_top_eV": 0.01, "rev-vdW-DF2_prefactor_over_the_top_at_300_°C_per_s": "2.5e+14", "log10_rate_constant_per_s": {"rev-vdW-DF2": [-0.4, 2.2, 4.1], "r²SCAN+rVV10": [-2.2, 0.8, 2.8], "optB88-vdW": [-0.7, 2.0, 3.9], "RPBE": [2.8, 4.9, 6.4], "range": [5.0, 4.1, 3.6], "range_without_RPBE": [1.8, 1.4, 1.3]}}, "backward": {"rev-vdW-DF2_zero_point_change_to_the_top_eV": 0.0, "rev-vdW-DF2_prefactor_over_the_top_at_300_°C_per_s": "4.4e+11", "log10_rate_constant_per_s": {"rev-vdW-DF2": [0.8, 2.7, 4.0], "r²SCAN+rVV10": [0.9, 2.8, 4.1], "optB88-vdW": [0.6, 2.5, 3.9], "RPBE": [-3.2, -0.6, 1.2], "range": [4.1, 3.4, 2.9], "range_without_RPBE": [0.3, 0.3, 0.2]}}}, "in_rev-vdW-DF2": {"apart": {"Al(iPr-amd)(CH3)*": "Al to 2 Al and 1 Cu; C to 1 Al; N to 1 Al (×2)", "Al(CH3)*": "Al to 3 Al and 1 Cu", "iPr-amd*": "N to 1 Al (×2)"}, "along_the_path": {"before": {"eV_against_the_top_on_the_structures_mesh": -0.7, "parting_Al1–N11_Å": 1.96, "bonded": "Al to 1 Al and 1 Cu; N to 1 Al"}, "top": {"eV_against_the_top_on_the_structures_mesh": 0.0, "parting_Al1–N11_Å": 2.72, "bonded": "Al to 2 Al and 1 Cu; N to 1 Al (×2)"}, "after": {"eV_against_the_top_on_the_structures_mesh": -0.25, "parting_Al1–N11_Å": 4.23, "bonded": "Al to 2 Al and 2 Cu; N to 1 Al (×2)"}}, "at_the_top": {"bonds_to_the_slab_Å": {"Al1–Cu(s)": [2.33], "Al1–Al(s)": [2.57, 3.04], "N11–Al(s)": [2.05], "N22–Al(s)": [1.97]}, "own_bonds_Å": {"Al1–C2": 1.98, "C6–C10": 1.51, "C10–N11": 1.38, "N11–C12": 1.49, "C12–C14": 1.53, "C12–C18": 1.52, "C10–N22": 1.34, "N22–C23": 1.49, "C23–C25": 1.53, "C23–C29": 1.53}, "bader_charge_e": -0.35, "bader_charges_e": {"Al1": 1.42, "C2": -0.71, "C6": 0.02, "C10": 0.94, "N11": -1.32, "C12": 0.33, "C14": 0.01, "C18": -0.0, "N22": -1.33, "C23": 0.31, "C25": 0.01, "C29": 0.02}, "work_function_eV": {"clean": 4.1, "with_it": 3.27}, "d_band_centre_of_the_bonded_atoms_when_clean_eV": -3.42, "largest_move_of_a_slab_atom_Å": 0.39, "wavenumbers_cm-1": "77i 45 52 62 80 91 98 113 136 138 146 151 155 157 174 200 204 212 220 234 246 294 315 336 390 414 429 463 490 497 585 610 621 639 670 780 813 862 901 903 906 926 929 990 1003 1018 1096 1110 1117 1127 1154 1157 1164 1294 1300 1315 1336 1344 1347 1354 1357 1366 1371 1399 1399 1416 1420 1423 1429 1431 1435 1439 1447 1451 1465 1488 2853 2905 2925 2933 2937 2940 2960 2969 2978 2993 2996 2999 3003 3004 3011 3014 3015 3016 3023 3150", "structure_Å": "Al1 0.00 0.00 1.94; C2 0.55 -0.19 3.83; H3 1.06 -1.16 3.93; H4 -0.32 -0.19 4.51; H5 1.25 0.60 4.15; C6 -0.34 3.21 4.39; H7 0.57 3.73 4.70; H8 -1.20 3.83 4.67; H9 -0.40 2.27 4.95; C10 -0.34 2.94 2.90; N11 -1.42 2.28 2.36; C12 -2.58 2.04 3.27; H13 -2.21 1.90 4.29; C14 -3.54 3.23 3.25; H15 -3.97 3.36 2.25; H16 -4.36 3.08 3.96; H17 -3.03 4.18 3.50; C18 -3.31 0.75 2.90; H19 -3.79 0.84 1.91; H20 -2.64 -0.12 2.88; H21 -4.11 0.56 3.63; N22 0.70 3.30 2.14; C23 1.92 3.98 2.69; H24 2.53 4.15 1.78; C25 1.68 5.40 3.24; H26 0.99 5.95 2.59; H27 1.28 5.43 4.27; H28 2.64 5.94 3.25; C29 2.80 3.09 3.56; H30 2.98 2.13 3.06; H31 3.78 3.58 3.70; H32 2.38 2.88 4.56; Al(s) 2.13 -0.65 -0.13; Cu(s) 0.18 0.81 -0.24; Al(s) -0.79 -1.75 0.23; Al(s) -1.74 2.28 0.34; Al(s) 0.81 3.17 0.18"}}, "notes": ["Whatever has over nine atoms other than H is in a wider cell than the rest. Each energy is taken against its own cell's clean slab."], "run_times": ["a search for a fragment's poses with the learned potential PET-MAD (170 atoms): 1,893 s on 16 vCPUs (AMD EPYC).", "a search for a step's saddles with the learned potential PET-MAD, 2 runs (170 atoms): 3,818 to 6,648 s each on 16 vCPUs (AMD EPYC, Intel Xeon).", "rev-vdW-DF2 search for a saddle and its ends in our DFT code, with the learned potential PET-MAD choosing the steps, 3 runs (170 atoms): 1,285 to 6,260 s each on 16 vCPUs (AMD EPYC, Intel Xeon).", "rev-vdW-DF2 relaxation of a slab in our DFT code (138 atoms): 83 s on 16 vCPUs (AMD EPYC).", "rev-vdW-DF2 single point on a slab in our DFT code, with a search for lower electronic states, 2 runs (138 atoms): 58 to 892 s each on 16 vCPUs (AMD EPYC, Intel Xeon).", "r²SCAN+rVV10 single point on a slab in our DFT code, with a search for lower electronic states, 2 runs (138 to 170 atoms): 311 to 770 s each on 16 vCPUs (AMD EPYC, Intel Xeon).", "optB88-vdW single point on a slab in our DFT code, with a search for lower electronic states, 2 runs (138 to 170 atoms): 97 to 238 s each on 16 vCPUs (AMD EPYC, Intel Xeon).", "RPBE single point on a slab in our DFT code, with a search for lower electronic states, 2 runs (138 to 170 atoms): 107 to 166 s each on 16 vCPUs (AMD EPYC, Intel Xeon).", "searches for saddles and their ends with a learned potential, and not DFT (170 atoms): 32 s on one shared H100.", "a run of our DFT code that needed more memory (170 atoms): 749 s on 16 vCPUs (AMD EPYC).", "rev-vdW-DF2 single point on a slab in our DFT code, with a search for lower electronic states (170 atoms): 381 s on 32 vCPUs (AMD EPYC).", "rev-vdW-DF2 force constants of an adsorbate by finite differences in our DFT code, 6 runs (170 atoms): 1,016 to 2,709 s each on 16 vCPUs (AMD EPYC, Intel Xeon)."]}